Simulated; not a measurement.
{"formula": "Sr2AuGa", "space_group": "Amm2", "property": "relaxed structure and formation energy", "method": {"name": "r²SCAN", "program": "our DFT code", "known_error": "On alloys and other crystals with few anions or none in our tests, it missed measured formation enthalpies by 0.05 eV per atom and volumes by 1.5% on average. Its competing phases and elements may have used any of our builds. Put on one zero, their energies agreed within 0.13 meV per atom in nine of ten, but about one magnetic run in fifty ended in another state."}, "notes": ["A learned potential took the relaxation's first steps, and DFT finished it. No distortion of lower symmetry was looked for, except any that an order of spins or orbitals brings, so the crystal may be unstable against one.", "The values with spin–orbit coupling rest on a further run, with no atom moved. All the others leave it out. In our tests on six compounds, our DFT code and VASP differed by 0.01 eV per atom on average in the coupling's effect on the formation energy.", "The hull is built from a list of measured and predicted phases of these elements, in the same method. Most of those were relaxed by a learned potential and then loosely by DFT, which in a few left the potential's cell as it was.", "In our tests the cohesive energies of 22 transition metals missed by 0.4 eV per atom on average, and a compound carries its elements' errors in proportion.", "The states at the Fermi level are averaged over about 0.1 eV.", "A label such as Sr1 counts that element's sites, in the structure's order.", "The formation energy is relative to fcc Sr (ferromagnetic in r²SCAN, unlike the real metal; the moments lower that metal by about 8 meV per Sr atom), fcc Au and α-Ga.", "Our list of phases has no other structure of this formula, so none was compared."], "values": {"formation_energy_eV_per_atom": -0.603, "energy_above_hull_meV_per_atom": 59, "cohesive_energy_eV_per_atom": 3.07, "band_gap_eV": 0.0, "states_at_fermi_level_per_eV_per_atom": 0.76, "unenhanced_sommerfeld_coefficient_mJ_per_K2_per_mol_of_atoms": 1.79, "density_g_per_cm3": 6.04, "volume_Å3_per_atom": 30.39, "magnetic_order": "none", "formation_energy_with_spin_orbit_eV_per_atom": -0.614, "band_gap_with_spin_orbit_eV": 0.0, "states_at_fermi_level_with_spin_orbit_per_eV_per_atom": 0.76, "dimensions_of_bonding": 3, "is_polar": true, "nearest_neighbours_Å": {"Au–Ga": 2.65, "Sr–Ga": 3.23, "Sr–Au": 3.24}, "neighbours": {"Sr1": "3 Au (2 at 3.24 and 1 at 3.36 Å), 4 Ga at 3.44 Å and 6 Sr (2 at 3.99 and 4 at 4.06 Å)", "Sr2": "3 Ga (2 at 3.23 and 1 at 3.38 Å), 4 Au at 3.43 Å and 6 Sr (2 at 3.99 and 4 at 4.06 Å)", "Au": "2 Ga at 2.65 Å (123° apart) and 7 Sr (2 at 3.24, 1 at 3.36 and 4 at 3.43 Å)", "Ga": "2 Au at 2.65 Å (123° apart) and 7 Sr (2 at 3.23, 1 at 3.38 and 4 at 3.44 Å)"}, "lowest_mixture_of_other_formulas": [{"formula": "SrAu", "space_group": "P2_1/m", "share_of_atoms": 0.5, "formation_energy_eV_per_atom": -0.822, "structure_is_from": "the Materials Project"}, {"formula": "Sr8Ga7", "space_group": "P2_13", "share_of_atoms": 0.417, "formation_energy_eV_per_atom": -0.481, "structure_is_from": "the Materials Project"}, {"formula": "SrGa2", "space_group": "P6/mmm", "share_of_atoms": 0.083, "formation_energy_eV_per_atom": -0.602, "structure_is_from": "the Materials Project"}], "energy_above_that_mixture_meV_per_atom": 59}, "structure": {"cell": {"a": 4.665, "b": 4.636, "c": 11.243}, "sites": [["Sr", "2a", 0, 0, 0], ["Sr", "2b", 0.5, 0, 0.2881], ["Au", "2a", 0, 0, 0.7009], ["Ga", "2b", 0.5, 0, 0.5885]], "relaxed_in": "r²SCAN", "before_relaxation": {"source": "a calculated one from the Alexandria database", "space_group": "Amm2", "cell": {"a": 4.615, "b": 4.68, "c": 11.54}, "sites": [["Sr", "2a", 0, 0, 0], ["Sr", "2b", 0.5, 0, 0.2873], ["Au", "2a", 0, 0, 0.7048], ["Ga", "2b", 0.5, 0, 0.5852]]}}, "notes_on_the_results": {"notes": ["No moments survive from a start with parallel spins."]}, "run_times": {"relaxation_and_ground_state": ["The learned potential PET-MAD, first guess at the structure, which DFT may not use (4 atoms): 9 s on 4 vCPUs (AMD EPYC).", "Our DFT code, r²SCAN single point, 3 runs (4 atoms): from 10 s (72 k-points, spin-polarised) to 14 s (288 k-points, spin-polarised, light settings) on 4 vCPUs (Intel Xeon), summing to 36 s.", "Our DFT code, r²SCAN relaxation (4 atoms, 336 k-points, 5 steps): 18 s on 4 vCPUs (Intel Xeon).", "Our DFT code, r²SCAN relaxation (4 atoms, 1,728 k-points, 7 steps): 36 s on 16 vCPUs (Intel Xeon).", "Our DFT code, r²SCAN single point with band energies (4 atoms, 420 k-points, bands at 268 k-points): 33 s on 4 vCPUs (Intel Xeon).", "Our DFT code, r²SCAN single point with density of states (4 atoms, 1,500 k-points): 25 s on 16 vCPUs (Intel Xeon).", "Our DFT code, r²SCAN+SOC single point with density of states (4 atoms, 1,500 k-points): 41 s on 16 vCPUs (AMD EPYC).", "Together these used 34 vCPU-minutes."]}}